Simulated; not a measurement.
{"formula": "Pd5AuH4", "space_group": "C2/m", "property": "orbital make-up of the electronic states", "method": {"name": "r²SCAN, with Löwdin's projections of the states", "program": "our DFT code", "known_error": "In our tests on 61 crystals, our DFT code and VASP agreed within 0.05 eV on a centre and 1 point on a share nine times in ten, but another choice of orbitals often changes a share by 10 to 60% of itself, and typically moves a centre by 0.1 eV, or by 0.3 for an early metal's d and 0.7 for a metal's p."}, "notes": ["Our DFT code projects the states on free atoms' orbitals, made orthogonal by Löwdin's method, and our own script averages over energy, so counts and shares are approximate.", "A shell's centre is the mean energy of the middle 80% of its filled states, over all its element's atoms, and its marks are the means around their 10% and 90% points. Its count includes its share of the bonds, so a formally empty shell has one too.", "Energies are from the Fermi level, and states are counted down to −12 eV. A shell may have gaps between its marks, so its centre is a mean and needn't be a level. Weight in a distant band can pull a mark far out, and the centre too.", "Densities of states are of both spins, and are converged to about 5%, except beside narrow peaks and in dips. Those at the Fermi level are averaged over about 0.1 eV, so beside a steep edge they take in its tail.", "The rest of the states lies in shells that aren't named, such as most elements' outer s, or in no orbital, as between the atoms. Most metals' empty p shells aren't projected on, so their neighbours' counts and shares take in part of that weight.", "These states are calculated without spin–orbit coupling, which would split Au 5d."], "values": {"filled_shells": {"Pd 4d": {"electrons_per_atom": 9.3, "centre_eV": -2.55, "lower_mark_eV": -5.3, "upper_mark_eV": -0.9}, "Au 5d": {"electrons_per_atom": 9.8, "centre_eV": -3.74, "lower_mark_eV": -5.0, "upper_mark_eV": -1.4}, "H 1s": {"electrons_per_atom": 1.1, "centre_eV": -7.29, "lower_mark_eV": -8.9, "upper_mark_eV": -3.4}}, "states_at_the_fermi_level_per_eV_per_atom": 0.23, "mean_states_per_eV_per_atom_in_ranges_from_the_fermi_level": {"−1.5 to 0 eV": 0.94, "−0.3 to 0 eV": 0.27, "0 to 0.3 eV": 0.22, "0 to 1.5 eV": 0.19}, "shares_at_the_fermi_level_percent": {"Pd 4d": 62, "H 1s": 12, "Au 5d": 6, "the rest": 20}, "states_at_the_fermi_level_per_eV_per_atom_of_its_element": {"Pd 4d": 0.29, "Au 5d": 0.13, "H 1s": 0.073}}, "structure": {"cell": {"a": 12.821, "b": 2.904, "c": 5.978, "beta": 105.33}, "sites": [["Pd", "2a", 0, 0, 0], ["Pd", "4i", 0.3333, 0, 0.1635], ["Pd", "4i", 0.3388, 0, 0.6534], ["Au", "2c", 0, 0, 0.5], ["H", "4i", 0.2484, 0, 0.3484], ["H", "4i", 0.4092, 0, 0.9545]], "relaxed_in": "r²SCAN", "starting_structure": "a calculated one from the Alexandria database"}, "ground_state": {"method": "r²SCAN", "program": "our DFT code", "energy_above_hull_meV_per_atom": 8, "magnetic_order": "none"}, "notes_on_the_results": {"notes": ["Within 1.5 eV of the Fermi level the density of states, per eV and atom and averaged over about 0.1 eV, is highest (1.64) at −1.10 eV. Within 1.5 eV of the Fermi level it is lowest (0.15) at +1.35 eV."]}, "run_times": {"this_property": ["Our DFT code, r²SCAN single point with density of states (10 atoms, 1,014 k-points, 6,348-point k-mesh for the density of states): 98 s on 16 vCPUs (Intel Xeon)."]}}